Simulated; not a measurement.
{"formula": "LaNi3Pt2", "space_group": "P6/mmm", "property": "orbital make-up of the electronic states", "method": {"name": "r²SCAN, with Löwdin's projections of the states", "program": "our DFT code", "known_error": "In our tests on 61 crystals, our DFT code and VASP agreed within 0.05 eV on a centre and 1 point on a share nine times in ten, but another choice of orbitals often changes a share by 10 to 60% of itself, and typically moves a centre by 0.1 eV, or by 0.3 for an early metal's d and 0.7 for a metal's p."}, "notes": ["Our DFT code projects the states on free atoms' orbitals, made orthogonal by Löwdin's method, and our own script averages over energy, so counts and shares are approximate.", "A shell's centre is the mean energy of the middle 80% of its filled states, over all its element's atoms, and its marks are the means around their 10% and 90% points. Its count includes its share of the bonds, so a formally empty shell has one too.", "Energies are from the Fermi level, and states are counted down to −12 eV, or −17 for La 5d. A shell may have gaps between its marks, so its centre is a mean and needn't be a level. Weight in a distant band can pull a mark far out, and the centre too.", "Densities of states are of both spins, and are converged to about 5%, except beside narrow peaks and in dips. Those at the Fermi level are averaged over about 0.1 eV, so beside a steep edge they take in its tail.", "The rest of the states lies in shells that aren't named, such as most elements' outer s, or in no orbital, as between the atoms. Most metals' empty p shells aren't projected on, so their neighbours' counts and shares take in part of that weight.", "The d shell of La is wide enough to take in part of the neighbours' states, so its weight in the filled states and at the Fermi level can be too high.", "The f shell of La is empty in the free atom, so its count is mixed in from other states, and its weight in the filled states and at the Fermi level depends much on the projection.", "These states are calculated without spin–orbit coupling, which would split Pt 5d.", "The remaining notes are on the crystal's structure and ground state.", "r²SCAN can give a metal moments that are too large, or that the real one lacks, and can choose the wrong order."], "structure": {"cell": {"a": 5.195, "c": 4.159}, "sites": [["La", "1a", 0, 0, 0], ["Ni", "3g", 0.5, 0, 0.5], ["Pt", "2c", "1/3", "2/3", 0]], "relaxed_in": "r²SCAN", "starting_structure": "a calculated one from the Open Quantum Materials Database"}, "values": {"filled_shells": {"La 5d": {"electrons_per_atom": 2.2, "centre_eV": -3.1, "lower_mark_eV": -5.7, "upper_mark_eV": -0.8}, "La 4f": {"electrons_per_atom": 0.2, "centre_eV": -2.11, "lower_mark_eV": -4.6, "upper_mark_eV": -0.4}, "Ni 3d": {"electrons_per_atom": 8.8, "centre_eV": -1.72, "lower_mark_eV": -3.7, "upper_mark_eV": -0.6}, "Pt 5d": {"electrons_per_atom": 9.0, "centre_eV": -3.37, "lower_mark_eV": -5.0, "upper_mark_eV": -1.0}}, "states_at_the_fermi_level_per_eV_per_atom": 0.65, "mean_states_per_eV_per_atom_in_ranges_from_the_fermi_level": {"−1.5 to 0 eV": 1.98, "−0.3 to 0 eV": 0.77, "0 to 0.3 eV": 0.65, "0 to 1.5 eV": 0.51}, "shares_at_the_fermi_level_percent": {"Ni 3d": 64, "Pt 5d": 14, "La 5d": 6, "La 4f": 1, "the rest": 15}, "states_at_the_fermi_level_per_eV_per_atom_of_its_element": {"La 5d": 0.22, "La 4f": 0.044, "Ni 3d": 0.82, "Pt 5d": 0.28}}, "ground_state": {"method": "r²SCAN", "program": "our DFT code", "energy_above_hull_meV_per_atom": 92, "magnetic_order": "ferromagnetic"}, "notes_on_the_results": {"notes": ["Within 1.5 eV of the Fermi level the density of states, per eV and atom and averaged over about 0.1 eV, is highest (3.06) at −1.35 eV. It stays above half of that from −2.38 to −0.53 eV, which reaches beyond those 1.5 eV. Within 1.5 eV of the Fermi level it is lowest (0.29) at +0.95 eV.", "The remaining notes are on the crystal's structure and ground state.", "The crystal lies 92 meV per atom above another structure of this formula, one built by analogy with a form of LaNi₃Rh₂, in space group Cmmm."]}, "run_times": {"this_property": ["Our DFT code, r²SCAN single point with density of states (6 atoms, 576 k-points, 3,600-point k-mesh for the density of states, spin-polarised): 47 s on 16 vCPUs (Intel Xeon)."]}}